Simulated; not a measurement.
{"formula": "SrAgGa2Ge", "space_group": "Imm2", "property": "relaxed structure and formation energy", "method": {"name": "r²SCAN", "program": "dft", "known_error": "On alloys and other crystals with few anions or none in our tests, it missed measured formation enthalpies by 0.05 eV per atom and volumes by 1.5% on average. Its competing phases and elements may have used any of our builds. Put on one zero, their energies agreed within 0.13 meV per atom in nine of ten, but about one magnetic run in fifty ended in another state."}, "notes": ["A learned potential took the relaxation's first steps, and DFT finished it. No distortion of lower symmetry was looked for, except any that an order of spins or orbitals brings, so the crystal may be unstable against one.", "The hull is built from a list of measured and predicted phases of these elements, in the same method. Most of those were relaxed by a learned potential and then loosely by DFT, which in a few left the potential's cell as it was.", "In our tests the cohesive energies of 22 transition metals missed by 0.4 eV per atom on average, and a compound carries its elements' errors in proportion.", "The states at the Fermi level are averaged over about 0.1 eV.", "A label such as Ga1 counts that element's sites, in the structure's order.", "The formation energy is relative to fcc Sr (ferromagnetic in r²SCAN, unlike the real metal; the moments lower that metal by about 8 meV per Sr atom), fcc Ag, α-Ga and diamond Ge.", "Our list of phases has no other structure of this formula, so none was compared."], "values": {"formation_energy_eV_per_atom": -0.416, "energy_above_hull_meV_per_atom": 5, "cohesive_energy_eV_per_atom": 3.26, "band_gap_eV": 0.0, "states_at_fermi_level_per_eV_per_atom": 0.23, "unenhanced_sommerfeld_coefficient_mJ_per_K2_per_mol_of_atoms": 0.55, "density_g_per_cm3": 6.38, "volume_Å3_per_atom": 21.21, "magnetic_order": "none", "dimensions_of_bonding": 3, "is_polar": true, "nearest_neighbours_Å": {"Ga–Ge": 2.52, "Ag–Ga": 2.62, "Ga–Ga": 2.64, "Sr–Ge": 3.34}, "neighbours": {"Sr": "4 Ge at 3.34 Å, 8 Ga (4 at 3.36, 2 at 3.49 and 2 at 3.56 Å) and 4 Ag (2 at 3.49 and 2 at 3.55 Å)", "Ag": "6 Ga (2 at 2.62 and 4 at 3.10 Å), 2 Ge at 2.69 Å and 4 Sr (2 at 3.49 and 2 at 3.55 Å) [distorted cuboctahedron]", "Ga1": "1 Ge at 2.52 Å, 2 Ag at 2.62 Å, 2 Ga at 2.64 Å and 4 Sr at 3.36 Å", "Ga2": "2 Ga at 2.64 Å, 2 Ge at 2.66 Å, 4 Ag at 3.10 Å and 4 Sr (2 at 3.49 and 2 at 3.56 Å) [distorted cuboctahedron]", "Ge": "3 Ga (1 at 2.52 and 2 at 2.66 Å), 2 Ag at 2.69 Å and 4 Sr at 3.34 Å"}, "lowest_mixture_of_other_formulas": [{"formula": "SrGa4", "space_group": "I4/mmm", "share_of_atoms": 0.444, "formation_energy_eV_per_atom": -0.479, "structure_is_from": "the Materials Project"}, {"formula": "Sr2AgGe3", "space_group": "Fmmm", "share_of_atoms": 0.267, "formation_energy_eV_per_atom": -0.6, "structure_is_from": "OQMD"}, {"formula": "Ag", "share_of_atoms": 0.156}, {"formula": "SrGa2Ge3", "space_group": "Cmc2_1", "share_of_atoms": 0.133, "formation_energy_eV_per_atom": -0.362, "structure_is_by_analogy": true}], "energy_above_that_mixture_meV_per_atom": 5}, "structure": {"cell": {"a": 4.331, "b": 4.443, "c": 11.023}, "sites": [["Sr", "2a", 0, 0, 0], ["Ag", "2b", 0, 0.5, 0.2516], ["Ga", "2a", 0, 0, 0.6178], ["Ga", "2b", 0, 0.5, 0.748], ["Ge", "2a", 0, 0, 0.3887]], "relaxed_in": "r²SCAN", "before_relaxation": {"source": "a calculated one from the Alexandria database", "space_group": "Imm2", "cell": {"a": 4.412, "b": 4.491, "c": 11.044}, "sites": [["Sr", "2a", 0, 0, 0], ["Ag", "2b", 0, 0.5, 0.2522], ["Ga", "2a", 0, 0, 0.6184], ["Ga", "2b", 0, 0.5, 0.7484], ["Ge", "2a", 0, 0, 0.3888]]}}, "notes_on_the_results": {"notes": ["No moments survive from a start with parallel spins."]}, "run_times": {"relaxation_and_ground_state": ["The learned potential PET-MAD, first guess at the structure, which DFT may not use (5 atoms): 12 s on 4 vCPUs (AMD EPYC).", "r²SCAN single point, 4 runs (5 atoms): from 9 s (96 k-points, spin-polarised) to 16 s (864 k-points) on 4 vCPUs (AMD EPYC), summing to 45 s.", "r²SCAN relaxation (5 atoms, 432 k-points, 6 steps): 26 s on 4 vCPUs (AMD EPYC).", "r²SCAN single point with band energies (5 atoms, 400 k-points, bands at 327 k-points): 39 s on 4 vCPUs (AMD EPYC).", "Together these used 8.1 vCPU-minutes."]}}